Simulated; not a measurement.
{"formula": "CaIn2S4", "space_group": "Cccm", "property": "point defect", "of": {"defect": "Ni on In's site"}, "method": {"name": "r²SCAN supercell at one k-point, searched from several starting structures in PBEsol, corrected for its size, and set against HSE06's band edges", "program": "VASP 6.6.1, with our DFT code for the band edges and the permittivity, and pydefect 0.10.1 for the correction", "known_error": "Twenty-nine levels of Ti to Cu, nearly all in tetrahedral semiconductors, were 0.2 eV from measured ones on average, but both in gaps of over 3.5 eV were 0.8 too high; formation energies were 0.5 eV off for Schottky and Frenkel pairs, nearly all in halides, and a like calculation of neutral oxygen vacancies was 0.8 eV off."}, "notes": ["Charges from +3 to −3 were calculated, in a supercell of 56 atoms whose images lie 12.1 Å apart. There, at one mean-value k-point, away from Γ, VASP relaxed 42 defect structures with PBEsol, and then, with r²SCAN, the best at each charge that the defect held. A relaxation stops, often at its first step in the second functional, once it is predicted to gain under 4 meV more in the first or 8 meV in the second, and that gain is counted. One that runs out of steps may have up to 50 meV left. The size correction (after Kumagai and Oba) uses a static permittivity of 10.2 to 14.9 by axis.", "The remaining notes are on the crystal's structure and ground state.", "The gap in r²SCAN is typically 20 to 30% too narrow, by our tests."], "caution": "Some of these results are doubtful; see the notes after them.", "structure": {"cell": {"a": 6.544, "b": 10.208, "c": 10.259}, "sites": [["Ca", "4a", 0, 0, 0.25], ["In", "8l", 0.0036, 0.2813, 0], ["S", "8k", 0.25, 0.25, 0.1818], ["S", "8l", 0.2117, 0.9292, 0]], "relaxed_in": "r²SCAN", "starting_structure": "a calculated one from the Open Quantum Materials Database"}, "values": {"host_band_gap_eV": 3.11, "stable_charges": [1, 0, -1, -2], "transition_levels": [{"charges": "+1/0", "above_valence_band_eV": 0.34, "below_conduction_band_eV": 2.77}, {"charges": "0/-1", "above_valence_band_eV": 1.09, "below_conduction_band_eV": 2.02}, {"charges": "-1/-2", "above_valence_band_eV": 2.96, "below_conduction_band_eV": 0.15}], "formation_energy_with_fermi_level_at_valence_band_top_eV": {"+3": 1.29, "+2": 1.12, "+1": 0.95, "0": 1.29, "-1": 2.38, "-2": 5.33, "-3": 8.71}, "formation_energy_with_fermi_level_in_mid_gap_eV": 0.82, "growth_for_these_energies": {"favours_the_defect": "most", "chemical_potentials_from_elements_at_0_K_eV": {"Ni": -0.82, "In": -1.57}, "in_equilibrium_with": ["the phases into which the crystal would decompose, in its place", "solid In₂S₃ from the Materials Project", "solid Ni₃S₄ from the Materials Project", "solid NiS₂ from the Materials Project"]}, "unpaired_electrons": {"+1": null, "0": 3, "-1": 2, "-2": 1}, "capture_of_a_carrier": {"charge_before": 0, "captures": "electron", "zero_phonon_line_eV": 2.02, "relaxation_energy_eV": 0.49, "mean_phonon_energy_meV": 30, "huang_rhys_factor": 16.7, "classical_barrier_to_nonradiative_capture_eV": 1.18, "emission_peak_if_radiative_eV": 1.53, "emission_width_at_300_K_eV": 0.4}}, "ground_state": {"method": "r²SCAN", "program": "our DFT code", "energy_above_hull_meV_per_atom": 41, "magnetic_order": "none"}, "notes_on_the_results": {"notes": ["Aligned by the mean electrostatic potential, HSE06's valence-band top lies 0.39 eV below r²SCAN's, and its conduction-band bottom 0.09 eV above r²SCAN's, whose gap is 2.63 eV with the supercell's settings. Unless it is said below, a deep level stays put while those edges move, so its depth changes by that edge's shift.", "At a charge of −1, with two unpaired electrons and 82% of the atoms' spin on one Ni, it has 4 S at 2.31 to 2.34 Å, where In had 4 S at 2.43 to 2.57 Å (of which 1 S is now 3.64 Å away), and lies 0.8 Å off the site, and one In atom has moved 0.8 Å towards the defect's site. At a charge of −2, with one unpaired electron and 86% of the atoms' spin on one Ni, it has 4 S at 2.27 to 2.57 Å, where In had 4 S at 2.43 to 2.57 Å (of which 1 S is now 4.01 Å away), and lies 1.0 Å off the site. At a charge of 0, with three unpaired electrons and 63% of the atoms' spin on one Ni, it has 4 S at 2.22 to 2.26 Å, where In had 4 S at 2.43 to 2.57 Å (of which 1 S is now 3.78 Å away), and lies 1.0 Å off the site, and one In atom has moved 0.8 Å towards the defect's site. At a charge of +1, it has 4 S at 2.13 to 2.16 Å, where In had 4 S at 2.43 to 2.57 Å.", "At a charge of −3 it or the atoms near it can rearrange, but the best such structure that was found misses being stable by 0.27 eV where it comes nearest: it has 4 S at 2.21 to 2.66 Å and 1 In at 2.49 Å, where In had 4 S at 2.43 to 2.57 Å (of which 1 S is now 4.68 Å away), and lies 1.7 Å off the site.", "These energies put the crystal 41 meV per atom above its competing phases of other formulas, so it is taken as level with them, which narrows the chemical potentials' range or fixes them.", "At a charge of 0 the defect can capture an electron from the conduction-band bottom, which frees 2.02 eV. The atoms then move, by 2.6 amu^½ Å in mass-weighted distance, and give 0.49 eV to phonons, so the emission peaks at 1.53 eV. Of that relaxation, 0.21 eV is the correction for the cell's size, mostly for the ions' polarisation beyond it. The motion and its forces are only those within the cell. By the forces that set off that motion, the phonons' mean energy is 30 meV, and so the Huang–Rhys factor is 17. That makes the band 0.29 eV wide at half its height in the cold, and 0.40 eV at 300 K. The two states' parabolas cross 1.2 eV up, which is the classical barrier to capture without light. Any error in HSE06's gap passes into these energies. Stiff modes rule the phonons' mean energy, so the Huang–Rhys factor is a lower bound. This isn't the light of a transition within Ni's own d or f shells, which wasn't calculated. In our tests in GaN, this method's emission peaks were 0.15 to 0.9 eV too low.", "Where Ni has a partly filled d or f shell, its levels are less sure, since r²SCAN misplaces such a shell. The spin isn't settled, since with two unpaired electrons the charge of +1 lies only about 0.13 eV higher than with none. That near the conduction-band bottom, and at so high a charge, (−1/−2) may not lie in the gap at all, given the error of the correction for the cell's size.", "With the Fermi level less than 0.73 eV below the conduction-band bottom its energy is below zero, so it would form until it had pushed the Fermi level back.", "At a charge of +3 and +2, where it isn't stable, the last carriers may be the band's own, which only so small a cell holds near the defect. The level (+1/0) lies inside r²SCAN's own valence band, and would leave the gap if it moved with that edge to HSE06's. Only the nearest neighbours are listed, so longer bonds may be left out. HSE06 often makes so wide a gap too narrow, by a few tenths of an eV or, in the widest, by over 2 eV, so levels may lie further from one edge or both than is given, and one just inside the true gap may be missed. The edges' error also passes into the formation energies of charged states, and of those with a shallow or localised carrier."]}, "run_times": {"this_property": ["Our DFT code, r²SCAN single point (14 atoms, 32 k-points): 16 s on 4 vCPUs (Intel Xeon).", "Our DFT code, HSE06 single point with band energies (14 atoms, 32 k-points, bands at 4 k-points): 4.3 min on 16 vCPUs (Intel Xeon).", "Our DFT code, r²SCAN single point with band energies (14 atoms, 75 k-points, bands at 4 k-points): 28 s on 4 vCPUs (Intel Xeon).", "Our DFT code, r²SCAN DFPT Γ-point phonons, permittivity and Born charges with their ground state (14 atoms, 48 k-points, further k-points of its own for the field's response): 32 s on 16 vCPUs (AMD EPYC).", "pydefect, finite-size charge corrections, 55 runs: 1 to 4 s each on 4 vCPUs, summing to 2.2 min.", "Its runs, timed or not, include those on the perfect crystal, and any on an element, but not those behind its hull of competing phases."]}}